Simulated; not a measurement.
{"formula": "Fe2AuAl3", "space_group": "P4/mmm", "property": "orbital make-up of the electronic states", "method": {"name": "r²SCAN, with Löwdin's projections of the states", "program": "our DFT code", "known_error": "In our tests on 61 crystals, our DFT code and VASP agreed within 0.05 eV on a centre and 1 point on a share nine times in ten, but another choice of orbitals often changes a share by 10 to 60% of itself, and typically moves a centre by 0.1 eV, or by 0.3 for an early metal's d and 0.7 for a metal's p."}, "notes": ["Our DFT code projects the states on free atoms' orbitals, made orthogonal by Löwdin's method, and our own script averages over energy, so counts and shares are approximate.", "A shell's centre is the mean energy of the middle 80% of its filled states, over all its element's atoms, and its marks are the means around their 10% and 90% points. Its count includes its share of the bonds, so a formally empty shell has one too.", "Energies are from the Fermi level, and states are counted down to −12 eV, or −17 for Al 3p. A shell may have gaps between its marks, so its centre is a mean and needn't be a level. Weight in a distant band can pull a mark far out, and the centre too.", "Densities of states are of both spins, and are converged to about 5%, except beside narrow peaks and in dips. Those at the Fermi level are averaged over about 0.1 eV, so beside a steep edge they take in its tail.", "The rest of the states lies in shells that aren't named, such as most elements' outer s, or in no orbital, as between the atoms. Most metals' empty p shells aren't projected on, so their neighbours' counts and shares take in part of that weight.", "These states are calculated without spin–orbit coupling, which would split Au 5d.", "The remaining notes are on the crystal's structure and ground state.", "r²SCAN puts the magnetic metals Cr, Fe and Co too low in energy beside many of their compounds, so one that has been made can seem unstable, most of all where that element is among its competing phases.", "r²SCAN can give a metal moments that are too large, or that the real one lacks, and can choose the wrong order."], "structure": {"cell": {"a": 2.972, "c": 9.06}, "sites": [["Fe", "2g", 0, 0, 0.34], ["Au", "1a", 0, 0, 0], ["Al", "1d", 0.5, 0.5, 0.5], ["Al", "2h", 0.5, 0.5, 0.1982]], "relaxed_in": "r²SCAN", "starting_structure": "a calculated one from the Alexandria database"}, "values": {"filled_shells": {"Fe 3d": {"electrons_per_atom": 7.1, "centre_eV": -1.82, "lower_mark_eV": -3.8, "upper_mark_eV": -0.5}, "Au 5d": {"electrons_per_atom": 9.6, "centre_eV": -5.94, "lower_mark_eV": -7.7, "upper_mark_eV": -3.8}, "Al 3p": {"electrons_per_atom": 2.4, "centre_eV": -4.33, "lower_mark_eV": -8.5, "upper_mark_eV": -1.2}}, "states_at_the_fermi_level_per_eV_per_atom": 0.47, "mean_states_per_eV_per_atom_in_ranges_from_the_fermi_level": {"−1.5 to 0 eV": 0.86, "−0.3 to 0 eV": 0.55, "0 to 0.3 eV": 0.39, "0 to 1.5 eV": 0.39}, "shares_at_the_fermi_level_percent": {"Fe 3d": 71, "Al 3p": 16, "Au 5d": 2, "the rest": 11}, "states_at_the_fermi_level_per_eV_per_atom_of_its_element": {"Fe 3d": 1.01, "Au 5d": 0.066, "Al 3p": 0.15}}, "ground_state": {"method": "r²SCAN", "program": "our DFT code", "energy_above_hull_meV_per_atom": 119, "magnetic_order": "antiferromagnetic"}, "notes_on_the_results": {"notes": ["Within 1.5 eV of the Fermi level the density of states, per eV and atom and averaged over about 0.1 eV, is highest (1.25) at −0.60 eV. It stays above half of that from −2.23 to −0.33 eV, which reaches beyond those 1.5 eV. Within 1.5 eV of the Fermi level it is lowest (0.29) at +0.75 eV."]}, "run_times": {"this_property": ["Our DFT code, r²SCAN single point with density of states (12 atoms, 324 k-points, 2,048-point k-mesh for the density of states, spin-polarised): 26 s on 16 vCPUs (AMD EPYC)."]}}